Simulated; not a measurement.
{"formula": "La2Hf2O7", "space_group": "Fd-3m", "property": "the optical frequencies, with the atoms that move in each", "method": {"name": "lattice dynamics at Γ, starting from the crystal as relaxed in revPBE+D3", "program": "our DFT code", "run_in": "revPBE+D3", "as_run": ["Our DFT code calculated the vibrations at Γ by perturbation theory in revPBE+D3, for the relaxed crystal."], "in_general": "The harmonic frequencies at the zone centre of the primitive cell are calculated in the ground state's own method and magnetic order, for a metal or an insulator. They leave out the longitudinal shift, anharmonicity and the rest of the zone, so they can't show that a crystal is stable. Against 15 or more crystals' measurements, r²SCAN's and HSE06's highest frequency was typically 2 or 3% off, more if soft. Our DFT code gives the force constants, or VASP the forces on displaced atoms, from which our own scripts take them. The scripts impose the crystal's symmetry and the acoustic sum rule, and find the modes."}, "notes": ["Our DFT code calculated the vibrations at Γ by perturbation theory in revPBE+D3, for the relaxed crystal."], "values": {"lowest_optical_vibration_at_Γ_in_cm⁻¹": 49, "highest_vibration_at_Γ_without_the_longitudinal_shift_in_cm⁻¹": 744}, "structure": {"origin_choice": 2, "cell": {"a": 10.78}, "sites": [["La", "16c", 0, 0, 0], ["Hf", "16d", 0.5, 0.5, 0.5], ["O", "8a", 0.125, 0.125, 0.125], ["O", "48f", 0.419, 0.125, 0.125]], "relaxed_in": "revPBE+D3", "starting_structure": "a calculated one from the Materials Project"}, "notes_on_the_results": {"notes": ["Optical vibrations at Γ in cm⁻¹, each with the element that has the largest share of its kinetic energy: 49 (×3, 98% La), 82 (×3, 50% Hf), 86 (×2, 61% La), 99 (×3, 95% Hf), 124 (×2, 47% O), 130 (×3, 84% La), 161 (×3, 58% Hf), 200 (95% Hf), 225 (×3, 98% O), 236 (×3, 100% O), 257 (84% La), 271 (×3, 98% O), 282 (×3, 54% O), 293 (×3, 100% O), 307 (×2, 100% O), 310 (×2, 48% O), 348 (×3, 92% O), 349 (87% O), 381 (×3, 100% O), 479 (100% O), 488 (×3, 96% O), 503 (×3, 100% O), 558 (×3, 99% O), 572 (×3, 100% O), 744 (×3, 100% O). In a polar crystal these are the transverse frequencies.", "Each element's frequency in cm⁻¹, if one of its atoms moved in every primitive cell, all in step, with the other atoms held, as a root mean square over sites and directions: La 141, Hf 169 and O 419. The root mean square of all the frequencies at Γ, with the three acoustic ones as zero, is 347 cm⁻¹."]}, "run_times": {"this_calculation": ["Our DFT code, revPBE+D3 DFPT Γ-point phonons with their ground state (22 atoms, 3×3×3 k-mesh): 27 s on 16 vCPUs (AMD EPYC)."]}}